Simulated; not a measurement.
{"formula": "C23H27N3O3S", "space_group": "P1", "property": "band gap under pressure", "method": {"name": "r²SCAN+rVV10, from cells of slightly less and more volume with the shape and atoms relaxed, at 0 K", "program": "dft", "known_error": "In our tests of r²SCAN on nine mostly stiff crystals without moments, the gap's dE/d ln V was on average 1.0 eV from the measured one and its dE/dP 7 meV per GPa, though a soft crystal's error per GPa can be many times that."}, "caution": "Some of these results are doubtful; see the notes after them.", "values": {"gap_slope_with_pressure_meV_per_GPa": null, "gap_slope_with_log_volume_eV": null, "least_direct_gap_slope_with_log_volume_eV": null, "hydrostatic_bulk_modulus_GPa": null}, "structure": {"cell": {"a": 7.015, "b": 8.934, "c": 9.863, "alpha": 96.57, "beta": 110.44, "gamma": 113.67}, "sites": [["C", "1a", 0, 0, 0], ["C", "1a", 0.0204, 0.1934, 0.8337], ["C", "1a", 0.0756, 0.0277, 0.3796], ["C", "1a", 0.0985, 0.7156, 0.3681], ["C", "1a", 0.1095, 0.5505, 0.3617], ["C", "1a", 0.146, 0.3443, 0.9472], ["C", "1a", 0.173, 0.5422, 0.786], ["C", "1a", 0.2173, 0.5116, 0.9285], ["C", "1a", 0.2503, 0.7052, 0.7735], ["C", "1a", 0.2791, 0.0208, 0.3944], ["C", "1a", 0.2874, 0.8673, 0.3883], ["C", "1a", 0.3395, 0.656, 0.0571], ["C", "1a", 0.3758, 0.8504, 0.904], ["C", "1a", 0.3981, 0.0459, 0.748], ["C", "1a", 0.4149, 0.8202, 0.0469], ["C", "1a", 0.6202, 0.1588, 0.0257], ["C", "1a", 0.7295, 0.5278, 0.9047], ["C", "1a", 0.7587, 0.7201, 0.7468], ["C", "1a", 0.8263, 0.8806, 0.7297], ["C", "1a", 0.887, 0.875, 0.362], ["C", "1a", 0.8979, 0.7231, 0.3563], ["C", "1a", 0.9262, 0.8372, 0.0108], ["C", "1a", 0.9513, 0.0281, 0.8565], ["H", "1a", 0.0765, 0.4352, 0.6833], ["H", "1a", 0.0991, 0.1045, 0.1042], ["H", "1a", 0.0647, 0.4809, 0.2469], ["H", "1a", 0.2084, 0.284, 0.4267], ["H", "1a", 0.217, 0.7226, 0.6623], ["H", "1a", 0.2016, 0.3412, 0.0642], ["H", "1a", 0.2832, 0.5729, 0.4338], ["H", "1a", 0.2252, 0.95, 0.6655], ["H", "1a", 0.4014, 0.1697, 0.7621], ["H", "1a", 0.3731, 0.6357, 0.1678], ["H", "1a", 0.449, 0.8691, 0.4034], ["H", "1a", 0.5216, 0.0499, 0.7028], ["H", "1a", 0.5013, 0.927, 0.1482], ["H", "1a", 0.5359, 0.2075, 0.0798], ["H", "1a", 0.5583, 0.4815, 0.902], ["H", "1a", 0.7367, 0.128, 0.1097], ["H", "1a", 0.6691, 0.6034, 0.6538], ["H", "1a", 0.7249, 0.2582, -0.0104], ["H", "1a", 0.7872, 0.8943, 0.6168], ["H", "1a", 0.7234, 0.443, 0.8131], ["H", "1a", 0.7312, 0.8796, 0.3531], ["H", "1a", 0.8513, 0.5363, 0.0139], ["H", "1a", 0.7493, 0.6073, 0.3432], ["H", "1a", 0.9624, 0.1938, 0.7163], ["H", "1a", 0.9282, 0.1784, 0.3998], ["H", "1a", 0.9593, 0.8095, 0.118], ["H", "1a", 0.9876, 0.4649, 0.3978], ["O", "1a", 0.4805, 0.2674, 0.2935], ["O", "1a", 0.5608, 0.3353, 0.5592], ["O", "1a", 0.7158, 0.1674, 0.4668], ["N", "1a", 0.057, 0.1742, 0.377], ["N", "1a", 0.4557, 0.0115, 0.893], ["N", "1a", 0.8076, 0.6994, 0.8864], ["S", "1a", 0.5289, 0.2131, 0.4301]], "relaxed_in": "r²SCAN+rVV10", "starting_structure": "a measured one from the Crystallography Open Database"}, "ground_state": {"method": "r²SCAN+rVV10", "program": "dft", "energy_above_hull_meV_per_atom": 168, "band_gap_eV": 1.55, "magnetic_order": "none"}, "notes_on_the_results": {"notes": ["Under pressure the structure rearranges, with atoms moving by up to 0.25 Å, so the numbers that follow may be far off, and don't count as results. With 2% less and more volume (steps of 0.02 in ln V), and the shape and atoms relaxed, the pressure changes by +0.27 and −0.24 GPa, which is a bulk modulus of 12.8 GPa. Each 1% of volume changes a by 0.34%, b by 0.19% and c by 0.19%, and the angles too. The r²SCAN+rVV10 gap changes by −32 meV when squeezed and by +8 meV when stretched. Those make no single slope. The squeezed side alone gives a dE/d ln V of 1.60 eV and the stretched side 0.38, and neither counts as a result. The least direct gap changes by −3 meV when squeezed and by −7 meV when stretched. Those make no single slope. The squeezed side alone gives a dE/d ln V of 0.13 eV and the stretched side −0.33, and neither counts as a result.", "Its elastic constants didn't settle whether the structure is mechanically stable, and these results are for it with its symmetry kept.", "The remaining notes are on the crystal's structure and ground state.", "The crystal's relaxation moved far from the starting structure.", "Its volume ends 7% smaller than in the measured structure from which it began. The calculation leaves out thermal and zero-point expansion.", "In our tests on crystals of molecules, so narrow a gap in r²SCAN+rVV10 was typically 25 to 40% narrower than HSE06's, which may itself be too narrow."]}, "run_times": {"this_property": ["r²SCAN+rVV10 relaxation in a fixed cell, 11 runs (57 atoms, 90 k-points): from 56 s (1 step) to 7.0 min (13 steps) on 16 vCPUs, summing to 43 min.", "r²SCAN+rVV10 single point with band energies, 3 runs (57 atoms, 24 k-points): from 19 s (bands at 53 k-points) to 43 s (bands at 54 k-points) on 16 vCPUs (Intel Xeon), summing to 89 s.", "Together these used 12 vCPU-hours."]}}